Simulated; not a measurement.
{"formula": "Sc2IrGa", "space_group": "Fm-3m", "property": "Bader charges", "method": {"name": "r²SCAN, with Bader's analysis of the density", "program": "our DFT code", "known_error": "In our tests on over 100 crystals, our DFT code's and VASP's mean charges of an element differed by 0.01 e in the median, and by about 0.3 e at most, in perchlorates, where our DFT code's match a calculation with all the electrons."}, "notes": ["A Bader charge is not an oxidation state: in a salt it's usually smaller, and in an alloy it also counts how the atoms share the space.", "Our own script averages the atoms' charges, and gives any maximum of the density on a bond between two like atoms of a non-metal or metalloid to those atoms.", "Electrons between the atoms, as in an electride, count as an atom's unless the density has a maximum there.", "The values leave out spin–orbit coupling."], "structure": {"cell": {"a": 6.548}, "sites": [["Sc", "8c", 0.25, 0.25, 0.25], ["Ir", "4a", 0, 0, 0], ["Ga", "4b", 0.5, 0.5, 0.5]], "relaxed_in": "r²SCAN", "starting_structure": "a calculated one from the Alexandria database"}, "values": {"mean_charges_e": {"Sc": 1.56, "Ir": -2.3, "Ga": -0.82}, "mean_basin_volumes_Å3": {"Sc": 10.5, "Ir": 28.8, "Ga": 20.3}}, "ground_state": {"method": "r²SCAN", "program": "our DFT code", "energy_above_hull_meV_per_atom": 39, "magnetic_order": "none"}, "notes_on_the_results": {"notes": ["The remaining notes are on the crystal's structure and ground state.", "Another structure of this formula, one from OQMD in space group P4/mmm, lies 24 meV per atom below the crystal."]}, "run_times": {"this_property": ["Our DFT code, r²SCAN single point with Bader charges (4 atoms, 14×14×14 k-mesh): 13 s on 4 vCPUs (Intel Xeon)."]}}